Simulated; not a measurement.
{"formula": "RbLuS2", "space_group": "R-3m", "property": "electronic permittivity and Born charges", "method": {"name": "HSE06 perturbation theory, with the ions held, on the structure from r²SCAN+rVV10", "program": "dft", "known_error": "In our tests of HSE06 on 19 crystals without moments, the electronic permittivity was typically 2% from the measured one, and at worst 35% too low."}, "notes": ["The indices and the reflectance, at normal incidence, hold well below the gap and above the vibrations, and the polarisability is by Clausius and Mossotti's relation. A single permittivity is a mean over directions, and the single index and the reflectance follow from the mean electronic permittivity. The principal indices are listed lowest first, and the birefringence is their spread.", "Tensors have x along a and y in the plane of a and b, and a Born tensor is that of the atom at its site's listed position, with a row for each direction of the field.", "The structure's stability wasn't tested in HSE06.", "The remaining notes are on the crystal's structure and ground state.", "The gap in r²SCAN+rVV10 is typically 20 to 30% too narrow, by our tests."], "structure": {"cell": {"a": 3.951, "c": 22.792}, "sites": [["Rb", "3a", 0, 0, 0], ["Lu", "3b", 0, 0, 0.5], ["S", "6c", 0, 0, 0.2302]], "relaxed_in": "r²SCAN+rVV10", "starting_structure": "a measured one from the Crystallography Open Database"}, "values": {"electronic_permittivity": 4.41, "refractive_index": 2.1, "principal_refractive_indices": [1.977, 2.157, 2.157], "birefringence": 0.181, "reflectance_below_the_gap": 0.126, "electronic_polarisability_Å3_per_formula_unit": 13.0, "electronic_permittivity_tensor": [[4.65, 0, 0], [0, 4.65, 0], [0, 0, 3.91]], "born_charges_e": [{"site": "Rb", "mean": 1.32, "tensor": [[1.04, 0, 0], [0, 1.04, 0], [0, 0, 1.87]]}, {"site": "Lu", "mean": 3.32, "tensor": [[4.04, 0, 0], [0, 4.04, 0], [0, 0, 1.88]]}, {"site": "S", "mean": -2.32, "tensor": [[-2.54, 0, 0], [0, -2.54, 0], [0, 0, -1.87]]}]}, "ground_state": {"method": "r²SCAN+rVV10", "program": "dft", "energy_above_hull_meV_per_atom": 0, "magnetic_order": "none"}, "run_times": {"this_property": ["HSE06 single point (4 atoms, 32 k-points): 7 s on 16 vCPUs (AMD EPYC).", "HSE06 DFPT permittivity and Born charges with their ground state (4 atoms, 32 k-points, 256-point k-mesh for the field's response in a reduced basis, 400-point k-mesh for the sum of the electric susceptibility, 3×3×3 k-mesh for the exact exchange in that response): 5.0 min on 16 vCPUs (AMD EPYC).", "Together these used 83 vCPU-minutes."]}}